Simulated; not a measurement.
{"formula": "NbBO4", "space_group": "I4_1/amd", "property": "lattice thermal conductivity", "of": {"temperature_K": 600}, "method": {"name": "the phonons' Boltzmann equation with three-phonon, four-phonon and isotope scattering, and wave-like tunnelling between branches, on forces from r²SCAN", "program": "The DFT code, phono3py 4.13 and FourPhonon 1.3, with our own scripts for the force constants", "known_error": "In our test of r²SCAN near 300 K on 44 crystals that are bonded in three dimensions, it lay typically 13% above single crystals' measured values and 50% above polycrystals', and one in ten was off by a factor of 2."}, "notes": ["The crystal is taken as perfectly ordered, and any mixing of its elements on one kind of site, as in a solid solution, would usually lower the conductivity, and greatly if their masses differ widely.", "The conductivity is a mean over directions, for the perfect lattice as it is at 0 K, whether or not that survives to this temperature.", "The force constants were fitted to the forces in 76 randomly displaced supercells, with Born charges found by perturbation theory with r²SCAN.", "The strongest bonds set the cubic forces' share, which says little of a loosely held atom.", "The carriers' medians are weighted by the heat that each mode carries, and that of the free path needn't be the product of the other two. These medians follow whichever modes still carry the heat, so more scattering can raise them.", "Branches are counted from the lowest at each wavevector.", "The phonons' mesh has 686 wavevectors, and a listed mode's share of the heat is that of all its equivalent wavevectors together. The modes nearest Γ also stand for the longer waves that the mesh misses, so their shares, and those of the lowest frequencies, depend on the mesh.", "Tunnelling between branches is in the conductivity, and is left out of the shares of the heat and of the medians.", "The grains' walls are taken to scatter every phonon. The values by axis within one grain have the bulk crystal's tunnelling.", "Wavevectors q are in the reciprocal axes of the conventional cell.", "The remaining notes are on the crystal's structure and ground state.", "In a wide-gap oxide of Ti, V, Nb, Ta, Mo or W, the gap in r²SCAN is typically 0 to 15% below the measured edge of absorption, by our tests."], "structure": {"origin_choice": 2, "cell": {"a": 6.238, "c": 5.474}, "sites": [["Nb", "4a", 0, 0.75, 0.125], ["B", "4b", 0, 0.25, 0.375], ["O", "16h", 0, 0.0719, 0.2]], "relaxed_in": "r²SCAN", "starting_structure": "a measured one from the Crystallography Open Database"}, "values": {"conductivity_W_per_m_K": 16, "conductivity_by_axis_W_per_m_K": {"a": 15, "b": 15, "c": 19}, "isotopically_pure_conductivity_W_per_m_K": 16, "conductivity_in_100_nm_grains_W_per_m_K": 11, "conductivity_by_axis_within_one_100_nm_grain_W_per_m_K": {"a": 9.9, "b": 9.9, "c": 12}, "frequency_below_which_heat_is_carried_in_100_nm_grains_cm-1": {"50%": 149, "90%": 382}, "percent_of_heat_by_the_lowest_three_branches_in_100_nm_grains": 64, "lattice_thermal_diffusivity_mm2_per_s": 4.1, "isochoric_heat_capacity_MJ_per_m3_K": 3.98, "heat_carriers": {"median_free_path_nm": 34, "median_speed_km_per_s": 4.9, "median_lifetime_ps": 7.3, "percent_of_heat_capacity_that_carries_half_the_heat": 0.87}, "frequency_below_which_heat_is_carried_cm-1": {"50%": 117, "90%": 310}, "percent_of_heat_by_frequency_cm-1": {"0 to 50": 12, "50 to 100": 27, "100 to 150": 26, "150 to 200": 11, "200 to 250": 6, "250 to 300": 7, "300 to 350": 3, "350 to 400": 2, "400 to 450": 1, "over 450": 5}, "percent_of_heat_by_branch": {"1": 34, "2": 20, "3": 22, "4": 5, "5": 2, "6": 2, "7 to 36": 16}, "modes_that_carry_the_most_heat": [{"branch": 1, "at": "q = (1/7, 0, 0)", "equivalent_wavevectors": 4, "frequency_cm-1": 30, "speed_km_per_s": 3.9, "lifetime_ps": 180, "percent_of_heat": 7.1}, {"branch": 3, "at": "q = (1/7, 0, 1/7)", "equivalent_wavevectors": 8, "frequency_cm-1": 118, "speed_km_per_s": 9.7, "lifetime_ps": 10, "percent_of_heat": 4.7}, {"branch": 3, "at": "q = (0, 0, 1/7)", "equivalent_wavevectors": 2, "frequency_cm-1": 95, "speed_km_per_s": 11, "lifetime_ps": 24, "percent_of_heat": 4.1}, {"branch": 3, "at": "q = (1/7, 1/7, 1/7)", "equivalent_wavevectors": 8, "frequency_cm-1": 131, "speed_km_per_s": 9.1, "lifetime_ps": 9.0, "percent_of_heat": 3.0}, {"branch": 1, "at": "q = (1/7, 0, 1/7)", "equivalent_wavevectors": 8, "frequency_cm-1": 57, "speed_km_per_s": 5.0, "lifetime_ps": 25, "percent_of_heat": 3.0}, {"branch": 2, "at": "q = (1/7, 0, 0)", "equivalent_wavevectors": 4, "frequency_cm-1": 42, "speed_km_per_s": 5.5, "lifetime_ps": 33, "percent_of_heat": 2.5}, {"branch": 3, "at": "q = (1/7, 0, 0)", "equivalent_wavevectors": 4, "frequency_cm-1": 77, "speed_km_per_s": 9.8, "lifetime_ps": 9.7, "percent_of_heat": 2.4}, {"branch": 2, "at": "q = (1/7, 0, 1/7)", "equivalent_wavevectors": 8, "frequency_cm-1": 70, "speed_km_per_s": 5.9, "lifetime_ps": 12, "percent_of_heat": 2.0}], "heat_capacity_weighted_anharmonic_linewidth_percent_of_frequency": 1.6, "cubic_forces_at_classical_thermal_displacements_percent_of_harmonic": 14, "four_phonon_percent_of_heat_carrying_phonons_scattering": 5, "tunnelling_percent_of_conductivity": 5}, "ground_state": {"method": "r²SCAN", "program": "dft", "energy_above_hull_meV_per_atom": 0, "magnetic_order": "none"}, "notes_on_the_results": {"notes": ["The conductivity would be 5% higher without four-phonon scattering, and 1% higher in the relaxation-time approximation.", "Our own correction for the longest sound waves, which phono3py's mesh samples poorly, gives 14% of the conductivity.", "Tunnelling isn't calculated again for the mean values without four-phonon scattering, with one isotope of each element and in grains, but is held at 0.76 W/(m K).", "By the fitted force constants, the lowest optical mode at Γ is 153 cm⁻¹, moving the atoms mostly perpendicular to c, with 100% of its kinetic energy on O; and the lowest mode of the waves that double the cell, at the zone-boundary point q = (0, 0, 1), is 123 cm⁻¹, moving the atoms mostly perpendicular to c, with 75% of its kinetic energy on Nb and 20% on O.", "A separate calculation of its harmonic spectrum, by frozen waves, found no imaginary mode at its own wavevectors."]}, "run_times": {"this_property": ["Drawing of randomly displaced supercells: 2 s on 4 vCPUs (AMD EPYC).", "r²SCAN single point, 64 runs: from 7 s (36 atoms, 9 k-points) to 27 s (60 atoms, 2×2×2 k-mesh) on 4 vCPUs (AMD EPYC), summing to 17 min.", "r²SCAN single point, 16 runs (60 atoms): from 7 s (9 k-points) to 14 s (12 k-points) on 16 vCPUs (AMD EPYC), summing to 2.6 min.", "r²SCAN DFPT permittivity and Born charges with their ground state (12 atoms, 5×5×5 k-mesh, further k-points of its own for the field's response): 9 s on 16 vCPUs (AMD EPYC).", "phono3py and FourPhonon, phonon Boltzmann transport with three-phonon scattering and randomly sampled four-phonon processes, after a fit of force constants to given forces (12 atoms, 686 three-phonon q-points): 3.3 min on 16 vCPUs (AMD EPYC).", "Together these used 2.7 vCPU-hours."]}}